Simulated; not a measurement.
{"formula": "C7H13CoN12", "space_group": "P-1", "property": "effective masses", "method": {"name": "r²SCAN+rVV10 without spin–orbit coupling or phonons, as the bare bands' conductivity masses, averaged over each edge's carriers at 300 K", "program": "The DFT code and BoltzTraP2 26.3.1"}, "notes": ["A carrier's mass is the harmonic mean over directions.", "The distance to the next band is the least at one k-point, among the states within 0.1 eV of the edge.", "A density-of-states mass gives the effective density of states at 300 K, and can lie under the conductivity mass where a band isn't parabolic.", "Values are capped at 50 mₑ. A heavier mass is only rough, and the interpolation's noise can make it far too light.", "Coordinates of k are in the reciprocal axes of the conventional cell.", "The remaining notes are on the crystal's structure and ground state.", "r²SCAN makes azides too stable beside N₂. So an azide can seem stable though the real one would release energy by giving off N₂.", "In a crystal of molecules, the gap in r²SCAN+rVV10 was typically 35 to 45% narrower than by G₀W₀ in our tests."], "caution": "Some of these results are doubtful; see the notes after them.", "structure": {"cell": {"a": 6.165, "b": 6.771, "c": 14.953, "alpha": 83.98, "beta": 79.12, "gamma": 85.46}, "sites": [["Co", "2i", 0.22, 0.3544, 0.2238], ["C", "2i", 0.0107, 0.0324, 0.1803], ["C", "2i", 0.084, 0.2167, 0.5479], ["C", "2i", 0.121, 0.4104, 0.6684], ["C", "2i", 0.134, 0.7084, 0.444], ["C", "2i", 0.1676, 0.097, 0.0937], ["C", "2i", 0.2137, 0.2791, 0.6048], ["C", "2i", 0.2149, 0.5765, 0.3791], ["N", "2i", 0.048, 0.7892, 0.7685], ["N", "2i", 0.091, 0.5188, 0.3229], ["N", "2i", 0.102, 0.5599, 0.1428], ["N", "2i", 0.1781, 0.5828, 0.0632], ["N", "2i", 0.2439, 0.6133, 0.9856], ["N", "2i", 0.3135, 0.1387, 0.3094], ["N", "2i", 0.3452, 0.1942, 0.1233], ["N", "2i", 0.42, 0.8275, 0.6006], ["N", "2i", 0.4255, 0.2196, 0.8752], ["N", "2i", 0.4498, 0.16, 0.3538], ["N", "2i", 0.4657, 0.3698, 0.8338], ["N", "2i", 0.4955, 0.5274, 0.7903], ["H", "2i", 0.0937, 0.9207, 0.2223], ["H", "2i", 0.0851, 0.206, 0.0503], ["H", "2i", 0.1201, 0.8284, 0.7023], ["H", "2i", 0.1361, 0.0302, 0.8338], ["H", "2i", 0.1627, 0.6984, 0.797], ["H", "2i", 0.1526, 0.1125, 0.4983], ["H", "2i", 0.2171, 0.4584, 0.7147], ["H", "2i", 0.2414, 0.7491, 0.4878], ["H", "2i", 0.2358, 0.972, 0.0545], ["H", "2i", 0.3847, 0.2249, 0.6007], ["H", "2i", 0.3844, 0.5161, 0.3703], ["H", "2i", 0.4495, 0.0854, 0.1475], ["H", "2i", 0.4405, 0.2726, 0.07]], "relaxed_in": "r²SCAN+rVV10", "starting_structure": "a measured one from the Crystallography Open Database"}, "values": {"electron_mass_mₑ": 27, "electron_masses_by_direction_mₑ": {"at 18° from c": 14, "at 5° from [110]": 32, "at 21° from [1−10]": "over 50"}, "electron_density_of_states_mass_mₑ": 14, "effective_density_of_conduction_states_at_300_K_per_cm3": 1.4e+21, "conduction_bottom_at": "Γ", "distance_to_the_next_conduction_band_eV": 0.01, "hole_mass_mₑ": 34, "hole_masses_by_direction_mₑ": {"at 2° from a": 13, "at 3° from the normal to the ac plane": "over 50", "at 8° from the normal to the ab plane": "over 50"}, "hole_density_of_states_mass_mₑ": 12, "effective_density_of_valence_states_at_300_K_per_cm3": 1.1e+21, "valence_top_at": "zone-boundary point k = (0.5, 0, 0)", "distance_to_the_next_valence_band_eV": 0.06}, "ground_state": {"method": "r²SCAN+rVV10", "program": "dft", "energy_above_hull_meV_per_atom": 262, "magnetic_order": "none"}, "notes_on_the_results": {"notes": ["Electrons, whose edge lies at Γ: 13.5 mₑ at 18° from c, 31.6 at 5° from [110] and 170 at 21° from [1−10], with a harmonic mean of 26.9. Their density-of-states mass, with all bands and valleys, is 14.4 mₑ. At the edge's own wavevector, the next band lies 0.09 eV higher. Among the states within 0.1 eV of the edge, that vertical distance falls to about 0.01 eV.", "Holes, whose edge lies at the zone-boundary point k = (0.5, 0, 0): 12.8 mₑ at 2° from a, 110 at 3° from the normal to the ac plane and 410 at 8° from the normal to the ab plane, with a harmonic mean of 33.6. Their density-of-states mass, with all bands and valleys, is 12.4 mₑ. At the edge's own wavevector, the next band lies 0.12 eV lower. Among the states within 0.1 eV of the edge, that vertical distance falls to about 0.06 eV.", "HSE06 puts the valence top at zone-boundary point k = (0.5, 0.5, 0.5), so the holes' masses may differ from these."], "on_the_method": {"known_error": "We have no test on crystals of molecules or on bands as narrow as its electrons' and holes', whose masses depend strongly on the functional, and whose real carriers often hop as small polarons."}}, "run_times": {"this_property": ["r²SCAN+rVV10 single point with band energies, 4 runs (66 atoms, 24 k-points): from 37 s (bands at 320 k-points) to 81 s (bands at 108 k-points) on 16 vCPUs, summing to 3.9 min.", "BoltzTraP2, band interpolation and Boltzmann transport (66 atoms, 10 bands, 123 irreducible k-points): 5 s on 4 vCPUs (AMD EPYC).", "Together these used 62 vCPU-minutes."]}}